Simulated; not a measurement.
{"formula": "C12H12N8NiO", "space_group": "P-1", "property": "effective masses", "method": {"name": "r²SCAN+rVV10 without spin–orbit coupling or phonons, as the bare bands' conductivity masses, averaged over each edge's carriers at 300 K", "program": "The DFT code and BoltzTraP2 26.3.1"}, "notes": ["A carrier's mass is the harmonic mean over directions.", "The distance to the next band is the least at one k-point, among the states within 0.1 eV of the edge.", "A density-of-states mass is that of one band with both spins which would hold as many carriers.", "The moments are held in their order, which a real crystal may have lost at 300 K. Another order, even of nearly the same energy, can halve or double a heavy mass.", "Values are capped at 50 mₑ. A heavier mass is only rough, and the interpolation's noise can make it far too light.", "Coordinates of k are in the reciprocal axes of the conventional cell.", "The remaining notes are on the crystal's structure and ground state.", "Without a U, the gap in r²SCAN+rVV10 of a compound with moments on an open d shell can be several times too narrow.", "r²SCAN+rVV10 can choose the wrong magnetic order, or give one to a crystal that really has none."], "caution": "Some of these results are doubtful; see the notes after them.", "values": {"electron_mass_mₑ": 30, "electron_masses_by_direction_mₑ": {"at 6° from [110]": 12, "at 6° from [1−10]": "over 50", "at 4° from the normal to the ab plane": "over 50"}, "electron_density_of_states_mass_mₑ": 6.7, "effective_density_of_conduction_states_at_300_K_per_cm3": 4.4e+20, "conduction_bottom_at": "zone-boundary point k = (0, 0, 0.5)", "distance_to_the_next_conduction_band_of_its_spin_eV": 0.14, "distance_to_the_conduction_bottom_of_the_other_spin_eV": 0.32, "hole_mass_mₑ": "over 50", "hole_masses_by_direction_mₑ": {"at 2° from c": "over 50", "at 4° from the normal to the ac plane": "over 50", "normal to the bc plane": "over 50"}, "hole_density_of_states_mass_mₑ": 17, "effective_density_of_valence_states_at_300_K_per_cm3": 1.8e+21, "valence_top_at": "zone-boundary point k = (0, 0.5, 0)", "distance_to_the_next_valence_band_of_its_spin_eV": 0.11, "distance_to_the_valence_top_of_the_other_spin_eV": 0.01}, "structure": {"cell": {"a": 8.364, "b": 8.521, "c": 10.553, "alpha": 76.56, "beta": 75.01, "gamma": 89.09}, "sites": [["Ni", "1a", 0, 0, 0], ["Ni", "1b", 0, 0, 0.5], ["C", "2i", 0.0273, 0.5952, 0.3014], ["C", "2i", 0.1419, 0.1684, 0.4859], ["C", "2i", 0.1598, 0.2106, 0.1483], ["C", "2i", 0.1489, 0.8498, 0.5419], ["C", "2i", 0.1874, 0.6504, 0.2829], ["C", "2i", 0.2092, 0.795, 0.1834], ["C", "2i", 0.2046, 0.2931, 0.7998], ["C", "2i", 0.2788, 0.3385, 0.1113], ["C", "2i", 0.3054, 0.3941, 0.9737], ["C", "2i", 0.3251, 0.8955, 0.81], ["C", "2i", 0.4307, 0.135, 0.6859], ["C", "2i", 0.461, 0.9729, 0.7064], ["O", "2i", 0.4685, 0.5672, 0.6759], ["N", "2i", 0.0383, 0.2956, 0.7843], ["N", "2i", 0.0719, 0.8276, 0.1427], ["N", "2i", 0.1155, 0.1884, 0.0413], ["N", "2i", 0.2032, 0.3029, 0.9355], ["N", "2i", 0.2182, 1.0021, 0.8512], ["N", "2i", 0.2294, 0.2792, 0.4723], ["N", "2i", 0.2361, 0.7485, 0.572], ["N", "2i", 0.2838, 0.1479, 0.7735], ["H", "2i", 0.0446, 0.5104, 0.6325], ["H", "2i", 0.1038, 0.1342, 0.2468], ["H", "2i", 0.275, 0.5945, 0.336], ["H", "2i", 0.2792, 0.3959, 0.7287], ["H", "2i", 0.3165, 0.8774, 0.1396], ["H", "2i", 0.2984, 0.7684, 0.8552], ["H", "2i", 0.3357, 0.3836, 0.1773], ["H", "2i", 0.3864, 0.4872, 0.898], ["H", "2i", 0.3896, 0.6366, 0.6372], ["H", "2i", 0.4231, 0.3869, 0.3816], ["H", "2i", 0.4355, 0.0821, 0.3486], ["H", "2i", 0.499, 0.24, 0.6161]], "relaxed_in": "r²SCAN+rVV10", "starting_structure": "a measured one from the Crystallography Open Database"}, "ground_state": {"method": "r²SCAN+rVV10", "program": "dft", "energy_above_hull_meV_per_atom": 270, "magnetic_order": "ferromagnetic", "kind_of_order_is_decided_in_this_method": false}, "notes_on_the_results": {"notes": ["Electrons, whose edge lies at the zone-boundary point k = (0, 0, 0.5): 11.9 mₑ at 6° from [110], 78 at 6° from [1−10] and 320 at 4° from the normal to the ab plane, with a harmonic mean of 30.0. Their density-of-states mass, that of one band with both spins which would hold as many carriers as all their valleys do, is 6.73 mₑ. At the edge's own wavevector, the next band of its spin lies 0.19 eV higher. Among the states within 0.1 eV of the edge, that vertical distance falls to about 0.14 eV. The other spin's edge lies about 0.32 eV higher.", "Holes, whose edge lies at the zone-boundary point k = (0, 0.5, 0): 180 mₑ at 2° from c, 1400 at 4° from the normal to the ac plane and 2200 normal to the bc plane, with a harmonic mean of 440. Their density-of-states mass, that of one band with both spins which would hold as many carriers as all their valleys do, is 17.1 mₑ. At the edge's own wavevector, the next band of its spin lies 0.14 eV lower. Among the states within 0.1 eV of the edge, that vertical distance falls to about 0.11 eV. The other spin's edge lies about 0.01 eV lower.", "HSE06 puts the conduction bottom at zone-boundary point k = (0.5, 0.5, 0.5), so the electrons' masses may differ from these.", "HSE06 puts the valence top at zone-boundary point k = (0.5, 0.5, 0.5), so the holes' masses may differ from these.", "The remaining notes are on the crystal's structure and ground state.", "Its volume ends 5% smaller than in the measured structure from which it began. The calculation leaves out thermal and zero-point expansion.", "The magnetic order is undecided, since the lowest states are too close to rank with confidence. The spins lie 8.4 Å or more apart and hardly couple, so they would be paramagnetic at all but the lowest temperatures."], "on_the_method": {"known_error": "We have no test on magnets or on crystals of molecules or on bands as narrow as its electrons' and holes', whose masses depend strongly on the functional, and whose real carriers often hop as small polarons."}}, "run_times": {"this_property": ["r²SCAN+rVV10 single point with band energies, 4 runs (68 atoms, 72 k-points, spin-polarised): from 2.1 min (bands at 43 k-points) to 5.6 min (bands at 320 k-points) on 16 vCPUs (Intel Xeon), summing to 16 min.", "BoltzTraP2, band interpolation and Boltzmann transport (68 atoms, 14 bands, 83 irreducible k-points): 3 s on 4 vCPUs (AMD EPYC).", "Together these used 4.4 vCPU-hours."]}}